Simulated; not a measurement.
{"formula": "Ge3TeSe2", "space_group": "P3m1", "property": "surface energy and band edges", "of": {"face": "(1 0 -1 2)", "terminations": ["TeSe2, with 3 Ge at 0.20 Å beneath it as cut", "3 Ge, with TeSe2 at 0.20 Å beneath it as cut"]}, "method": {"name": "r²SCAN+rVV10 on a slab", "program": "dft"}, "notes": ["The slab's two sides differ, so its energy and stress are their means, and any pair of numbers is in the order of the terminations.", "The slab is bare and stoichiometric. A learned potential (PET-OMat) chose its cut.", "The values leave out spin–orbit coupling.", "The remaining notes are on the crystal's structure and ground state.", "Without spin–orbit coupling, a narrow gap in r²SCAN+rVV10 of a compound of Sb, Te, Hg or Tl can be too wide as well as too narrow.", "With spin–orbit coupling a gap in r²SCAN+rVV10 is usually too narrow, so it needn't be nearer the real one than the gap without."], "caution": "Some of these results are doubtful; see the notes after them.", "structure": {"cell": {"a": 4.007, "c": 10.456}, "sites": [["Ge", "1a", 0, 0, 0], ["Ge", "1b", "1/3", "2/3", 0.323], ["Ge", "1c", "2/3", "1/3", 0.6801], ["Te", "1a", 0, 0, 0.4702], ["Se", "1b", "1/3", "2/3", 0.8038], ["Se", "1c", "2/3", "1/3", 0.1246]], "relaxed_in": "r²SCAN+rVV10", "starting_structure": "a calculated one from the Open Quantum Materials Database", "slab": {"atoms": 42, "thickness_A": 20.2, "surface_cell": {"a": 4.01, "b": 12.55, "gamma": 90.0}}}, "values": {"mean_surface_energy_J_per_m2": null, "ionisation_energy_eV": null, "electron_affinity_eV": null}, "ground_state": {"method": "r²SCAN+rVV10", "program": "dft", "energy_above_hull_meV_per_atom": 55, "magnetic_order": "none"}, "notes_on_the_results": {"notes": ["As cut, the slab seems to have an electric field inside, from a polar cut or from charge that passes between its sides, and it wasn't relaxed. Another termination of this face needn't have one. Such a field tilts a slab's levels, and makes its energy depend on its thickness. So its figures are unreliable, and none is given as a value.", "The cut breaks 6.0 Ge–Se (2.65 to 3.11 Å) and 4.0 Ge–Te (2.78 to 3.19 Å) bonds per nm², besides 2.0 Ge–Se (3.09 Å) contacts, for the two new faces together."], "on_the_method": {"known_error": "None applies, since it gives no value."}}, "run_times": {"this_property": ["The learned potential PET-OMat, first guess at the structure, which DFT may not use (6 atoms): 12 s on 4 vCPUs (Intel Xeon).", "The learned potential PET-OMat, screening and relaxations of candidate slabs, 6 runs (at most 128 atoms): from 22 s (1 face) to 2.7 min (13 faces) on 16 vCPUs, summing to 6.8 min.", "r²SCAN+rVV10 single point, 31 runs: from 8 s (6 atoms, 1,372 k-points) to 4.8 min (84 atoms, 35 k-points, cell with vacuum) on 16 vCPUs (AMD EPYC), summing to 42 min.", "r²SCAN+rVV10 single point, 4 runs: from 10 s (6 atoms, 196 k-points) to 18 s (6 atoms, 210 k-points) on 4 vCPUs (AMD EPYC), summing to 54 s.", "r²SCAN+rVV10 single point, 4 runs: from 31 s (12 atoms, 132 k-points) to 54 s (6 atoms, 255 k-points) on 4 vCPUs, summing to 2.8 min.", "r²SCAN+rVV10 relaxation in a fixed cell, 6 runs (cell with vacuum): from 53 s (36 atoms, 12 k-points, 6 steps) to 6.2 min (84 atoms, 9 k-points, 12 steps) on 16 vCPUs (AMD EPYC), summing to 16 min.", "r²SCAN+rVV10 single point with band energies, 3 runs (bands at 17 k-points, cell with vacuum): from 99 s (54 atoms, 15 k-points) to 5.7 min (84 atoms, 12 k-points) on 16 vCPUs (AMD EPYC), summing to 11 min.", "r²SCAN+rVV10 single point with band energies (6 atoms, 144 k-points, bands at 1 k-point): 7 s on 4 vCPUs (AMD EPYC).", "HSE06 single point with band energies, 2 runs (6 atoms, 144 k-points): 24 s (bands at 1 k-point) and 34 s (bands at 5 k-points) on 16 vCPUs (AMD EPYC).", "HSE06 single point, 3 runs (cell with vacuum): from 2.9 min (36 atoms, 6 k-points) to 3.4 min (60 atoms, 4 k-points) on 16 vCPUs (AMD EPYC), summing to 9.6 min.", "Together these used 23 vCPU-hours.", "These runs were for 11 cuts of its faces together."]}}